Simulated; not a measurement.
{"formula": "BaAg2Al3", "space_group": "P6/mmm", "property": "relaxed structure and formation energy", "method": {"name": "r²SCAN", "program": "dft", "known_error": "On alloys and other crystals with few anions or none in our tests, it missed measured formation enthalpies by 0.05 eV per atom and volumes by 1.5% on average. Its competing phases and elements may have used any of our builds. Put on one zero, their energies agreed within 0.13 meV per atom in nine of ten, but about one magnetic run in fifty ended in another state."}, "notes": ["A learned potential took the relaxation's first steps, and DFT finished it. No distortion of lower symmetry was looked for, except any that an order of spins or orbitals brings, so the crystal may be unstable against one.", "The hull is built from a list of measured and predicted phases of these elements, in the same method. Most of those were relaxed by a learned potential and then loosely by DFT, which in a few left the potential's cell as it was.", "In our tests the cohesive energies of 22 transition metals missed by 0.4 eV per atom on average, and a compound carries its elements' errors in proportion.", "The states at the Fermi level are averaged over about 0.1 eV.", "The formation energy is relative to bcc Ba, fcc Ag and fcc Al.", "Our list of phases has no other structure of this formula, so none was compared."], "values": {"formation_energy_eV_per_atom": -0.261, "energy_above_hull_meV_per_atom": 31, "cohesive_energy_eV_per_atom": 3.35, "band_gap_eV": 0.0, "states_at_fermi_level_per_eV_per_atom": 0.32, "unenhanced_sommerfeld_coefficient_mJ_per_K2_per_mol_of_atoms": 0.76, "density_g_per_cm3": 5.59, "volume_Å3_per_atom": 21.49, "magnetic_order": "none", "dimensions_of_bonding": 3, "is_polar": false, "nearest_neighbours_Å": {"Ag–Al": 2.78, "Ba–Ag": 3.34}, "neighbours": {"Ba": "6 Ag at 3.34 Å and 12 Al at 3.65 Å", "Ag": "6 Al at 2.78 Å, 3 Ag at 3.34 Å and 3 Ba at 3.34 Å", "Al": "4 Ag at 2.78 Å, 4 Al at 2.89 Å and 4 Ba at 3.65 Å [icosahedron]"}, "lowest_mixture_of_other_formulas": [{"formula": "Ba2Ag5Al5", "space_group": "Amm2", "share_of_atoms": 0.8, "formation_energy_eV_per_atom": -0.306, "structure_is_from": "the Materials Project"}, {"formula": "BaAl4", "space_group": "I4/mmm", "share_of_atoms": 0.167, "formation_energy_eV_per_atom": -0.28, "structure_is_from": "the Materials Project"}, {"formula": "Al", "share_of_atoms": 0.033}], "energy_above_that_mixture_meV_per_atom": 31}, "structure": {"cell": {"a": 5.779, "c": 4.458}, "sites": [["Ba", "1a", 0, 0, 0], ["Ag", "2c", "1/3", "2/3", 0], ["Al", "3g", 0.5, 0, 0.5]], "relaxed_in": "r²SCAN", "before_relaxation": {"source": "a calculated one from the Alexandria database", "space_group": "P6/mmm", "cell": {"a": 5.799, "c": 4.513}, "sites": [["Ba", "1a", 0, 0, 0], ["Ag", "2c", "1/3", "2/3", 0], ["Al", "3g", 0.5, 0, 0.5]]}}, "notes_on_the_results": {"notes": ["The relaxed crystal is itself among the listed phases, one from Alexandria.", "No lower state came from starting with parallel spins."]}, "run_times": {"relaxation_and_ground_state": ["The learned potential PET-MAD, first guess at the structure, which DFT may not use (6 atoms): 14 s on 4 vCPUs (AMD EPYC).", "r²SCAN single point, 5 runs (6 atoms): from 4 s (288 k-points, light settings) to 9 s (288 k-points, spin-polarised, light settings) on 4 vCPUs (AMD EPYC), summing to 34 s.", "r²SCAN relaxation (6 atoms, 441 k-points, 5 steps): 11 s on 4 vCPUs (AMD EPYC).", "r²SCAN relaxation (6 atoms, 891 k-points, 4 steps): 8 s on 16 vCPUs (AMD EPYC).", "r²SCAN single point with band energies (6 atoms, 441 k-points, bands at 166 k-points): 7 s on 4 vCPUs (AMD EPYC).", "Together these used 6.5 vCPU-minutes."]}}